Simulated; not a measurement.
{"film": "amorphous InGaZnO₄ (cooled at 270 K/ps)", "atoms_in_a_cell": {"In": 24, "Ga": 24, "Zn": 24, "O": 96}, "method": "Plane-wave PAW calculations in our DFT code, on periodic amorphous cells of about 72 metal atoms, which a learned potential quenched and r²SCAN relaxed. The other methods are single points there, and the nuclei are at rest. DD-PBE0 has 1/ε∞ of exact exchange, and HISS is a double range-separated hybrid. DD-RSH-CAM has Thomas and Fermi's range here, counting the d shells, which isn't fitted to ε(q) as the published method's is. In the gaps that share is 0.279 and that range 1.28 Å⁻¹, while for ε∞ DD-PBE0's share is 1.11 over r²SCAN's ε∞ of the cell. The structures are from the one k-point (¼, ¼, ¼), and the levels and masses from a 2×2×2 mesh that includes Γ. Permittivities are by perturbation theory, with the field on a shifted 2×2×2 mesh. The middle of the smooth cutoff is at 540 eV, or 510 in the hybrids and 570 in TASK, and the ageing's trials were at 330.", "film's_making": "The film is modelled by 8 cubic, periodic and stoichiometric cells of 168 atoms, with no surface and no hydrogen of their own. A learned potential cooled each from a melt, at 270 K/ps from 1,900 to 700 K, at no pressure. r²SCAN relaxed the cells to zero pressure, though a cube keeps a shear stress of about 1 GPa, and aged them: it put a vacancy (neutral, and +2) or a proton at each O, or a hydride beside each metal atom, relaxed, undid that and relaxed again, and kept any form that was over 0.04 eV lower with no O–O or metal–metal bond. A wider search can still find lower ones. A sputtered or ALD film isn't made so, and its structure may differ.", "definitions": "The gap is from the highest filled level to the lowest empty one. The former is a localised tail state, so it isn't a Tauc gap. An edge's zero is the electrostatic potential within 0.5 Å of the O nuclei, less the free atom's, as a mean. It depends on the PAW datasets, so only changes between films in one method mean anything. Those aren't band offsets, since the zero moves with O's neighbours, as a core level does. The mass is the mean of three at the conduction band's minimum, with no carriers. The ions' part is harmonic and at fixed strain, and one soft mode can raise it greatly, so a film's is its cells' median. A metal atom is bonded to each O within 2.65 Å for In, 2.4 for Ga and 2.5 for Zn. The number of atoms that a state is spread over is the inverse of the sum of their shares' squares. Bragg strength is the mean of the three largest |⟨exp(ik·r)⟩|², and crystal-like atoms are counted by Steinhardt's q₆, each for the more ordered of the cations and the anions. A cell that passed 0.35 or 25% was dropped.", "known_errors": "In one cell of InGaZnO₄, Γ alone gave gaps within 0.05 eV (1.1%) of this mesh's in r²SCAN, TASK, HSE06, PBE0, DD-RSH-CAM and G₀W₀, and finer meshes raised r²SCAN's ε∞ by 0.4%. G₀W₀'s gap there, at Γ, was 21% wider from HSE06 than from r²SCAN. Before any ageing, eight cells of InGaZnO₄ that were three times as large had mean gaps at Γ 11 ± 4% narrower in r²SCAN and 7 ± 2% in HSE06 than eight of this size (with standard errors). So the gap isn't converged in size, probably since a larger cell holds a deeper tail state. In r²SCAN those cells were 1.3 ± 0.8% denser, and their mean bonds 0.1 to 0.2% longer. For ten cells drawn at random across the films, r²SCAN in VASP (at 600 eV, with its own PAW datasets) gave gaps at Γ 1.2 to 2.7% narrower than our DFT code's, and pressures of 0.8 to 1.1 GPa, which our DFT code's stiffnesses turn into 0.8 to 1.2% more volume. With harder datasets, at 750 eV and Γ alone, one of them had −0.6 GPa.", "lab_check": "Against measured films, r²SCAN's densities of InGaZnO₄, In₂O₃ and Ga₂O₃ were 2.3% off and the peaks of six bond lengths 0.9% (root mean squares), within our bars of 5 and 2%. Ten measured gaps, of eight compositions from In:Ga:Zn 1:0:1 to Ga₂O₃, were compared with the nearest of ours. On average HSE06's were 21% too narrow, which misses our bar of 15%, r²SCAN's 56%, TASK's 25% and those of G₀W₀ on r²SCAN 6%, while HISS's were 8% too wide, DD-PBE0's 9% and DD-RSH-CAM's 34%. A measured gap is an extrapolated onset, which leaves out the tail states that set these. HSE06's changes with composition were off by 18% of the measured changes (0.14 eV), within our bar of 50%. With no bar set, for InGaZnO₄ and Ga₂O₃ the root of DD-PBE0's ε∞ was 3 to 5% under the refractive index at 620 to 980 nm, and that ε∞ with the ions' part was 1 and 10% over the static permittivity. The masses and edges weren't checked.", "network_in_r²SCAN": {"percent_of_atoms_by_their_number_of_bonds": {"In": {"4": 3, "5": 48, "6": 48, "7": 1}, "Ga": {"4": 71, "5": 27, "6": 2}, "Zn": {"3": 4, "4": 78, "5": 17, "6": 2}, "O": {"2": 0, "3": 51, "4": 48, "5": 1}}, "bonds'_quartiles_Å": {"In–O": [2.101, 2.158, 2.231], "Ga–O": [1.838, 1.869, 1.912], "Zn–O": [1.938, 1.987, 2.059]}, "percent_of_linked_polyhedra_that_share": {"a corner": 80, "an edge": 20, "a face": 0}, "radius_of_a_cell's_widest_void_to_the_nuclei_Å": 2.6, "Bragg_strength": 0.18, "percent_of_crystal-like_atoms": 4, "mean_Bader_charges_e": {"In": 1.94, "Ga": 1.94, "Zn": 1.31, "O": -1.3}}, "edge_states_in_HSE06": {"highest_filled": {"atoms_that_it_is_spread_over": 11, "percent_on": {"In": 2, "Ga": 1, "Zn": 13, "O": 84}}, "lowest_empty": {"atoms_that_it_is_spread_over": 147, "percent_on": {"In": 23, "Ga": 12, "Zn": 14, "O": 51}}}, "warnings_on_these_values": ["permittivities: soft_polar_mode (in 8 of 8 cells)"], "values": {"gap, in eV": {"mean": {"r²SCAN": 1.31, "TASK": 2.26, "HSE06": 2.42, "HISS": 3.32, "DD-PBE0": 3.4, "DD-RSH-CAM": 4.19, "G₀W₀ on r²SCAN": 2.87}, "standard_deviation_over_cells": {"r²SCAN": 0.18, "TASK": 0.22, "HSE06": 0.17, "HISS": 0.2, "DD-PBE0": 0.18, "DD-RSH-CAM": 0.18, "G₀W₀ on r²SCAN": 0.15}}, "valence edge against a reference at the O atoms, in eV": {"mean": {"r²SCAN": -10.09, "TASK": -10.57, "HSE06": -10.92, "HISS": -11.92, "DD-PBE0": -11.54, "DD-RSH-CAM": -12.36}, "standard_deviation_over_cells": {"r²SCAN": 0.17, "TASK": 0.21, "HSE06": 0.16, "HISS": 0.19, "DD-PBE0": 0.16, "DD-RSH-CAM": 0.16}}, "conduction edge against a reference at the O atoms, in eV": {"mean": {"r²SCAN": -8.78, "TASK": -8.31, "HSE06": -8.49, "HISS": -8.6, "DD-PBE0": -8.14, "DD-RSH-CAM": -8.17}, "standard_deviation_over_cells": {"r²SCAN": 0.04, "TASK": 0.05, "HSE06": 0.05, "HISS": 0.05, "DD-PBE0": 0.05, "DD-RSH-CAM": 0.05}}, "electron's effective mass, in m₀": {"mean": {"r²SCAN": 0.241, "TASK": 0.3, "HSE06": 0.267}, "standard_deviation_over_cells": {"r²SCAN": 0.004, "TASK": 0.006, "HSE06": 0.005}}, "optical permittivity ε∞": {"mean": {"r²SCAN": 3.99, "DD-PBE0": 3.58}, "standard_deviation_over_cells": {"r²SCAN": 0.06, "DD-PBE0": 0.07}}, "ions' part of the static permittivity": {"median": {"r²SCAN": 8.7}, "standard_deviation_over_cells": {"r²SCAN": 0.7}}, "density, in g/cm³": {"mean": {"r²SCAN": 5.75}, "standard_deviation_over_cells": {"r²SCAN": 0.1}}, "mean In–O bond, in Å": {"mean": {"r²SCAN": 2.177}, "standard_deviation_over_cells": {"r²SCAN": 0.005}}, "mean Ga–O bond, in Å": {"mean": {"r²SCAN": 1.888}, "standard_deviation_over_cells": {"r²SCAN": 0.011}}, "mean Zn–O bond, in Å": {"mean": {"r²SCAN": 2.009}, "standard_deviation_over_cells": {"r²SCAN": 0.014}}, "mean number of bonds of In": {"mean": {"r²SCAN": 5.46}, "standard_deviation_over_cells": {"r²SCAN": 0.08}}, "mean number of bonds of Ga": {"mean": {"r²SCAN": 4.31}, "standard_deviation_over_cells": {"r²SCAN": 0.11}}, "mean number of bonds of Zn": {"mean": {"r²SCAN": 4.17}, "standard_deviation_over_cells": {"r²SCAN": 0.14}}, "mean number of bonds of O": {"mean": {"r²SCAN": 3.48}, "standard_deviation_over_cells": {"r²SCAN": 0.06}}}, "ageing_in_r²SCAN": {"trials": 4511, "of_which_lowered_the_cell": 83, "lower_forms_taken": 51, "each_cell's_fall_in_energy_eV": [2.6, 1.49, 0.74, 4.32, 0.0, 2.33, 3.02, 1.06], "like_trials_afterwards_at_random_sites": 192, "falls_of_over_0.04_eV_in_those": [0.07]}, "note_on_the_runs": "A run of the ageing, or of its test, holds dozens to hundreds of relaxations, of which only the longest gives the steps and atoms below. A figure in a warning there is one run's.", "run_times": ["anneals by molecular dynamics, and relaxations with a learned potential, and not DFT, 2 runs (168 atoms): 137 to 301 s each on one shared H100.", "r²SCAN relaxation of the atoms and the volume, in our DFT code, 19 runs (168 atoms): 9 to 17 s each on one H200.", "r²SCAN relaxations that age the cell, in our DFT code, 19 runs (167 to 169 atoms): 208 to 1,221 s each on one H200.", "permittivities by perturbation theory, in r²SCAN and then DD-PBE0, in our DFT code, 8 runs (168 atoms): 158 to 188 s each on one H200.", "single points in r²SCAN, TASK, HSE06, HISS, DD-PBE0, DD-RSH-CAM, with the search for lower states, in our DFT code, 8 runs (168 atoms): 183 to 226 s each on one H200.", "G₀W₀ on r²SCAN, in our DFT code, 8 runs (168 atoms): 34 to 44 s each on one H200.", "effective masses by perturbation theory, in r²SCAN, TASK and HSE06, in our DFT code, 8 runs (168 atoms): 22 to 30 s each on one H200.", "r²SCAN relaxations that test the cell's ageing, in our DFT code, 8 runs (167 atoms): 100 to 130 s each on one H200."]}